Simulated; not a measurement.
{"formula": "Ba2Au5Ga3", "space_group": "Ibam", "property": "plasma frequency and Fermi velocity", "method": {"name": "r²SCAN", "program": "The DFT code and BoltzTraP2 26.3.1", "known_error": "In our tests on 28 metals, its plasma frequencies missed the measured ones by 13% in the median and were mostly too high, most of all in the magnets Fe and FeSn, at 1.7 and 2.6 times the measured."}, "notes": ["BoltzTraP2 interpolated the bands from 3932 irreducible k-points. The sums over the Fermi surface are at 300 K, without spin–orbit coupling. The plasma frequency is Drude's, unscreened. All electrons are taken to have one mean free path λ, which isn't calculated. Correlations that make electrons heavier are left out."], "structure": {"cell": {"a": 10.16, "b": 13.314, "c": 6.872}, "sites": [["Ba", "8j", 0.2468, 0.1319, 0], ["Au", "4a", 0, 0, 0.25], ["Au", "8g", 0, 0.2501, 0.25], ["Au", "8j", 0.1345, 0.3923, 0], ["Ga", "4b", 0.5, 0, 0.25], ["Ga", "8j", 0.1111, 0.8752, 0]], "relaxed_in": "r²SCAN", "starting_structure": "a calculated one from the Alexandria database"}, "values": {"plasma_frequency_eV": 3.33, "rms_fermi_velocity_1e5_m_per_s": 4.44, "resistivity_times_mean_free_path_1e-16_ohm_m2": 22.4, "lowest_plasma_frequency_eV": 2.9, "highest_plasma_frequency_eV": 3.65, "resistivity_times_mean_free_path_along_best_axis_1e-16_ohm_m2": 17.7, "resistivity_times_mean_free_path_along_worst_axis_1e-16_ohm_m2": 29.2}, "ground_state": {"method": "r²SCAN", "program": "dft", "energy_above_hull_meV_per_atom": 12, "magnetic_order": "none"}, "notes_on_the_results": {"notes": ["The plasma frequency is 3.65 eV along c, 3.39 along b and 2.90 along a, with a root mean square of 3.33. On their own k-mesh, these sums have 0.50 states per eV and atom at the Fermi level.", "The resistivity times λ is 17.7 × 10⁻¹⁶ Ω m² along c, 23.1 along b and 29.2 along a, with a harmonic mean of 22.4."]}, "run_times": {"this_property": ["r²SCAN single point with band energies, 17 runs (20 atoms, 96 k-points): from 17 s (bands at 38 k-points) to 6.1 min (bands at 655 k-points) on 16 vCPUs, summing to 24 min.", "BoltzTraP2, band interpolation and Boltzmann transport, 5 runs (20 atoms): from 3 s (9 bands, 38 irreducible k-points) to 15 s (10 bands, 1,408 irreducible k-points) on 4 vCPUs (AMD EPYC), summing to 33 s.", "BoltzTraP2, band interpolation and Boltzmann transport (20 atoms, 10 bands, 3,932 irreducible k-points): 72 s on 32 vCPUs (AMD EPYC).", "Together these used 7.2 vCPU-hours."]}}